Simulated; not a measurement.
{"formula": "BaMgRhGa2", "space_group": "P4/mmm", "property": "plasma frequency and Fermi velocity", "method": {"name": "r²SCAN", "program": "The DFT code and BoltzTraP2 26.3.1", "known_error": "In our tests on 28 metals, its plasma frequencies missed the measured ones by 13% in the median and were mostly too high, most of all in the magnets Fe and FeSn, at 1.7 and 2.6 times the measured."}, "notes": ["BoltzTraP2 interpolated the bands from 420 irreducible k-points. The sums over the Fermi surface are at 300 K, without spin–orbit coupling. The plasma frequency is Drude's, unscreened. All electrons are taken to have one mean free path λ, which isn't calculated. Correlations that make electrons heavier are left out.", "These are the figures of the magnetic order that is given, and can change much with that order."], "caution": "The crystal's structure or ground state is in some doubt; see the notes after the results.", "values": {"plasma_frequency_eV": 2.81, "rms_fermi_velocity_1e5_m_per_s": 3.63, "resistivity_times_mean_free_path_1e-16_ohm_m2": 25.4, "lowest_plasma_frequency_eV": 2.55, "highest_plasma_frequency_eV": 2.93, "resistivity_times_mean_free_path_along_best_axis_1e-16_ohm_m2": 23.6, "resistivity_times_mean_free_path_along_worst_axis_1e-16_ohm_m2": 29.9, "spin_polarisation_of_current_percent": 30}, "structure": {"cell": {"a": 4.853, "c": 4.994}, "sites": [["Ba", "1a", 0, 0, 0], ["Mg", "1c", 0.5, 0.5, 0], ["Rh", "1d", 0.5, 0.5, 0.5], ["Ga", "2e", 0, 0.5, 0.5]], "relaxed_in": "r²SCAN", "starting_structure": "a calculated one from the Alexandria database"}, "ground_state": {"method": "r²SCAN", "program": "dft", "energy_above_hull_meV_per_atom": 45, "magnetic_order": "ferromagnetic"}, "notes_on_the_results": {"notes": ["The plasma frequency is 2.93 eV in the ab plane and 2.55 along c, with a root mean square of 2.81.", "The resistivity times λ is 23.6 × 10⁻¹⁶ Ω m² in the ab plane and 29.9 along c, with a harmonic mean of 25.4.", "The mean plasma frequency is 2.26 eV for the majority spin and 1.66 eV for the minority spin, which add in squares. In these sums the two spins have 0.19 and 0.35 states per eV and atom, with root-mean-square velocities of 4.91 and 2.67 × 10⁵ m/s. With one relaxation time, the current's spin polarisation is 30%, in favour of the majority spin.", "The remaining notes are on the crystal's structure and ground state.", "DFT often gives a metal weak moments that the real one lacks, so this one's may not be real."]}, "run_times": {"this_property": ["r²SCAN single point with band energies (5 atoms, 686 k-points, bands at 70 k-points, spin-polarised): 28 s on 4 vCPUs (AMD EPYC).", "r²SCAN single point with band energies, 4 runs (5 atoms, 686 k-points, spin-polarised): from 13 s (bands at 180 k-points) to 18 s (bands at 320 k-points) on 16 vCPUs (AMD EPYC), summing to 62 s.", "BoltzTraP2, band interpolation and Boltzmann transport, 3 runs (5 atoms, 6 bands): from 6 s (70 irreducible k-points) to 6 s (420 irreducible k-points) on 4 vCPUs (Intel Xeon), summing to 18 s.", "Together these used 20 vCPU-minutes."]}}